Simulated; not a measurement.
{"formula": "Ag3ScF7", "space_group": "Cm", "property": "band gap", "method": {"name": "HSE06, without phonons or spin–orbit coupling", "program": "dft", "known_error": "We have no test on such magnets, and in our tests on 44 magnetic insulators of 3d metals HSE06 missed the measured gap by 0.7 eV on average."}, "notes": ["The least direct gap is taken within one spin.", "Coordinates of k are in the reciprocal axes of the conventional cell.", "The remaining notes are on the crystal's structure and ground state.", "Without a U, r²SCAN can turn an insulating oxide or halide with moments into a metal.", "r²SCAN can give a metal moments that are too large, or that the real one lacks, and can choose the wrong order."], "caution": "The crystal's structure or ground state is in some doubt; see the notes after the results.", "values": {"band_gap_eV": 0.11, "gap_type": "indirect", "valence_top_at": "Γ", "conduction_bottom_at": "zone-boundary point k = (0.5, 0.5, 0)", "least_direct_gap_eV": 0.2, "least_direct_gap_at": "Γ", "sizes_of_the_largest_moments_within_atomic_spheres_μB": {"Ag": 0.3}}, "structure": {"cell": {"a": 7.903, "b": 7.439, "c": 6.262, "beta": 122.88}, "sites": [["Ag", "2a", 0, 0, 0], ["Ag", "4b", 0.0077, 0.2651, 0.4814], ["Sc", "2a", 0.4548, 0, 0.9494], ["F", "2a", 0.1339, 0, 0.6947], ["F", "2a", 0.338, 0, 0.1931], ["F", "2a", 0.6752, 0, 0.8739], ["F", "4b", 0.1223, 0.3058, 0.2192], ["F", "4b", 0.3821, 0.2293, 0.7287]], "relaxed_in": "r²SCAN", "starting_structure": "a calculated one from the Alexandria database"}, "ground_state": {"method": "r²SCAN", "program": "dft", "energy_above_hull_meV_per_atom": 43, "band_gap_eV": 0.0, "magnetic_order": "ferromagnetic", "kind_of_order_is_decided_in_this_method": false}, "notes_on_the_results": {"notes": ["Both edges belong to the minority spin.", "The remaining notes are on the crystal's structure and ground state.", "Started from a learned potential's guess instead, DFT relaxes the crystal into another form, with space group Cm and 13.94 Å³ per atom, which is 4 meV per atom lower.", "The magnetic order is undecided, since the lowest states are too close to rank with confidence.", "The ground state's Fermi level lies about 0.1 eV below a gap of about 2.4 eV, with 1 hole between them for every 11 atoms."]}, "run_times": {"this_property": ["HSE06 single point with band energies, 2 runs (11 atoms, 100 k-points, spin-polarised): 1.7 min (bands at 10 k-points) and 2.4 min (bands at 14 k-points) on 16 vCPUs (AMD EPYC).", "PBEsol+U single point, 2 runs (11 atoms, 16 k-points, spin-polarised): 8 to 9 s each on 4 vCPUs (AMD EPYC).", "PBEsol+U search for the lowest filling of the orbitals (11 atoms, 16 k-points, spin-polarised, light settings): 8 s on 4 vCPUs (AMD EPYC).", "HSE06 single point with band energies (11 atoms, 100 k-points, bands at 10 k-points, spin-polarised): 4.7 min on 16 vCPUs (AMD EPYC).", "Together these used 2.4 vCPU-hours."]}}